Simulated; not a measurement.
{"formula": "Sc5Bi3S", "space_group": "P6_3/mcm", "property": "surface energy and work function", "of": {"face": "(0 0 0 1)", "terminations": ["ScS (out of Sc2S), with Sc3Bi3 at 1.57 Å beneath it as cut", "Sc (out of Sc2S), with Sc3Bi3 at 1.57 Å beneath it as cut"]}, "method": {"name": "r²SCAN on a slab", "program": "dft", "known_error": "In our r²SCAN tests on four faces of Fe and Ni, work functions were 0.25 to 1.0 eV too low, and Fe's mean surface energy matched measurement; other magnets' are untested."}, "notes": ["The slab was started in the crystal's magnetic order, and no other was tried at the face.", "The surface stress is rough: in our test on one face of a metal, it went from 0.8 to 1.9 N/m with the mesh and the thickness.", "The moments are sizes, for each element's outermost atoms, however deep those lie. Each is within a sphere whose radius is about 0.4 of its atom's shortest bond, so a change in that bond at the face changes the value by that alone.", "The cut shares one plane's atoms unevenly between the two sides, and a face that ends in a whole plane can have very different values.", "The cut breaks 18.6 Sc–Bi (3.08 to 3.40 Å), 12.4 Sc–Sc (3.14 to 3.68 Å) and 4.6 Sc–S (2.63 Å) bonds per nm², for the two new faces together.", "The slab's two sides differ, so its energy and stress are their means, and any pair of numbers is in the order of the terminations.", "The slab is bare and stoichiometric. A learned potential (PET-OMat) chose its cut and starting positions, from which r²SCAN relaxed it, with its middle held. A reconstruction may have been missed, and no other thickness was tried.", "The values leave out spin–orbit coupling."], "caution": "The crystal's structure or ground state is in some doubt; see the notes after the results.", "structure": {"cell": {"a": 8.64, "c": 6.271}, "sites": [["Sc", "4d", "1/3", "2/3", 0], ["Sc", "6g", 0.2447, 0, 0.25], ["Bi", "6g", 0.6021, 0, 0.25], ["S", "2b", 0, 0, 0]], "relaxed_in": "r²SCAN", "starting_structure": "a guess, made by putting other elements into another crystal's structure, and relaxing or resizing it with learned potentials", "slab": {"atoms": 36, "thickness_A": 12.5, "surface_cell": {"a": 8.64, "b": 8.64, "gamma": 120.0}}}, "values": {"mean_surface_energy_J_per_m2": 0.83, "work_function_eV": [3.32, 2.93], "mean_tensile_surface_stress_averaged_over_directions_N_per_m": 0.9, "outer_atoms_move_out_from_slab_middle_A": [{"Sc": -0.19, "S": -0.03}, {"Sc": -0.23}], "moment_within_spheres_of_topmost_atoms_μB": [{"Sc": 0.65}, {"Sc": 0.74}], "their_moment_within_spheres_in_the_crystal_μB": [{"Sc": 0.32}, {"Sc": 0.32}]}, "ground_state": {"method": "r²SCAN", "program": "dft", "energy_above_hull_meV_per_atom": 18, "magnetic_order": "ferromagnetic", "kind_of_order_is_decided_in_this_method": false}, "notes_on_the_results": {"notes": ["Another cut of this face gives 0.89 J/m², as the mean of its two sides.", "Another cut of this face gives 0.82 J/m².", "The remaining notes are on the crystal's structure and ground state.", "The magnetic order is undecided, since the lowest states are too close to rank with confidence. DFT often gives a metal weak moments that the real one lacks, so this one's may not be real."]}, "run_times": {"this_property": ["The learned potential PET-OMat, first guess at the structure, which DFT may not use (18 atoms): 9 s on 4 vCPUs (AMD EPYC).", "The learned potential PET-OMat, screening and relaxations of candidate slabs, 3 runs (at most 96 atoms): from 48 s (1 face) to 85 s (12 faces) on 16 vCPUs, summing to 3.4 min.", "r²SCAN relaxation in a fixed cell, 5 runs (spin-polarised, cell with vacuum): from 91 s (36 atoms, 30 k-points, 4 steps) to 8.5 min (90 atoms, 12 k-points, 6 steps) on 16 vCPUs (AMD EPYC), summing to 20 min.", "r²SCAN single point, 9 runs (spin-polarised): from 48 s (18 atoms, 539 k-points) to 9.2 min (90 atoms, 24 k-points, cell with vacuum) on 16 vCPUs (AMD EPYC), summing to 37 min.", "Together these used 16 vCPU-hours.", "These runs were for 5 cuts of its faces together."]}}